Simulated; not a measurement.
{"formula": "Rb5AuO", "space_group": "C2/c", "property": "orbital make-up of the electronic states", "method": {"name": "r²SCAN, with Löwdin's projections of the states", "program": "our DFT code", "known_error": "In our tests on 61 crystals, our DFT code and VASP agreed within 0.05 eV on a centre and 1 point on a share nine times in ten, but another choice of orbitals often changes a share by 10 to 60% of itself, and typically moves a centre by 0.1 eV, or by 0.3 for an early metal's d and 0.7 for a metal's p."}, "notes": ["Our DFT code projects the states on free atoms' orbitals, made orthogonal by Löwdin's method, and our own script averages over energy, so counts and shares are approximate.", "A shell's centre is the mean energy of the middle 80% of its filled states, over all its element's atoms, and its marks are the means around their 10% and 90% points. Its count includes its share of the bonds, so a formally empty shell has one too.", "What a shell has below the lowest energy that is counted, as in the 2s bands of N, O and F, is left out, so its count can be short.", "Energies are from the Fermi level, and states are counted down to −12 eV, or −17 for Rb 4p. A shell may have gaps between its marks, so its centre is a mean and needn't be a level. Weight in a distant band can pull a mark far out, and the centre too.", "Densities of states are of both spins, and are converged to about 5%, except beside narrow peaks and in dips. Those at the Fermi level are averaged over about 0.1 eV, so beside a steep edge they take in its tail.", "The empty d shell of Rb isn't projected on, though those of Ca, Sr and Ba are. So the other atoms' figures take in part of that weight, and can read up to about a fifth higher than they would beside one of those three.", "These states are calculated without spin–orbit coupling, which would split Au 5d and Rb 4p."], "caution": "Some of these results are doubtful; see the notes after them.", "structure": {"cell": {"a": 13.914, "b": 9.408, "c": 11.283, "beta": 114.48}, "sites": [["Rb", "4e", 0, 0.0617, 0.25], ["Rb", "8f", 0.0166, 0.2848, 0.9715], ["Rb", "8f", 0.2182, 0.0227, 0.613], ["Au", "4e", 0, 0.4346, 0.25], ["O", "4a", 0, 0, 0]], "relaxed_in": "r²SCAN", "starting_structure": "a calculated one from the Alexandria database"}, "values": {"filled_shells": {"Rb 4p": {"electrons_per_atom": 6.0, "centre_eV": -12.87, "lower_mark_eV": -13.1, "upper_mark_eV": -12.5}, "Au 5d": {"electrons_per_atom": 9.9, "centre_eV": -3.96, "lower_mark_eV": -4.0, "upper_mark_eV": -3.9}, "O 2p": {"electrons_per_atom": 5.3, "centre_eV": -1.65, "lower_mark_eV": -1.8, "upper_mark_eV": -1.5}}, "states_at_the_fermi_level_per_eV_per_atom": 0.38, "mean_states_per_eV_per_atom_in_ranges_from_the_fermi_level": {"−1.5 to 0 eV": 0.25, "−0.3 to 0 eV": 0.36, "0 to 0.3 eV": 0.46, "0 to 1.5 eV": 0.56}, "shares_at_the_fermi_level_percent": {"O 2p": 4, "the rest": 96}, "states_at_the_fermi_level_per_eV_per_atom_of_its_element": {"Au 5d": 0.004, "O 2p": 0.11}}, "ground_state": {"method": "r²SCAN", "program": "our DFT code", "energy_above_hull_meV_per_atom": 27, "magnetic_order": "none"}, "notes_on_the_results": {"notes": ["Within 1.5 eV of the Fermi level the density of states, per eV and atom and averaged over about 0.1 eV, is highest (0.90) at the lower end of that range. Unaveraged, it is under 0.002, as in a gap or a very light band, from about −1.33 to −0.83 eV.", "The rest of the states lies in shells that aren't named, such as most elements' outer s, or in no orbital, as between the atoms. At the Fermi level it is so large that the named shells are a poor description. Most metals' empty p shells aren't projected on, so their neighbours' counts and shares take in part of that weight."]}, "run_times": {"this_property": ["Our DFT code, r²SCAN single point with density of states (14 atoms, 100 k-points, 567-point k-mesh for the density of states): 58 s on 16 vCPUs (AMD EPYC)."]}}